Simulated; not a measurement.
{"formula": "AcCrO4Br", "space_group": "C2/m", "property": "band gap under pressure", "method": {"name": "r²SCAN, from cells of slightly less and more volume with the shape and atoms relaxed, at 0 K", "program": "dft", "known_error": "In our tests of r²SCAN on nine mostly stiff crystals without moments, the gap's dE/d ln V was on average 1.0 eV from the measured one and its dE/dP 7 meV per GPa, though a soft crystal's error per GPa can be many times that."}, "notes": ["The slopes leave out spin–orbit coupling, which can change them.", "The remaining notes are on the crystal's structure and ground state.", "The gap in r²SCAN is typically 20 to 30% too narrow, by our tests."], "caution": "Some of these results are doubtful; see the notes after them.", "values": {"gap_slope_with_pressure_meV_per_GPa": -9.4, "gap_slope_with_log_volume_eV": 0.49, "least_direct_gap_slope_with_log_volume_eV": 0.69, "hydrostatic_bulk_modulus_GPa": 52.1}, "structure": {"cell": {"a": 10.743, "b": 7.556, "c": 7.072, "beta": 103.22}, "sites": [["Cr", "4i", 0.135, 0, 0.256], ["Ac", "4i", 0.2637, 0, 0.8557], ["Br", "4i", 0.471, 0, 0.2458], ["O", "4i", 0.0178, 0, 0.7632], ["O", "4i", 0.2076, 0, 0.4838], ["O", "8j", 0.1776, 0.1724, 0.1383]], "relaxed_in": "r²SCAN", "starting_structure": "a calculated one from the Alexandria database"}, "ground_state": {"method": "r²SCAN", "program": "dft", "energy_above_hull_meV_per_atom": 0, "band_gap_eV": 1.3, "band_gap_with_spin_orbit_eV": 1.27, "magnetic_order": "none"}, "notes_on_the_results": {"notes": ["With 2% less and more volume (steps of 0.02 in ln V), and the shape and atoms relaxed, the pressure changes by +1.04 and −1.04 GPa, which is a bulk modulus of 52.1 GPa. Each 1% of volume changes a by 0.36%, b by 0.36% and c by 0.32%, and the angles too.", "The r²SCAN gap changes by −10 meV when squeezed and by +10 meV when stretched, so dE/d ln V is 0.49 eV and dE/dP is −9.4 meV per GPa.", "The least direct gap changes by −16 meV when squeezed and by +12 meV when stretched, so its dE/d ln V is 0.69 eV and its dE/dP is −13.3 meV per GPa.", "Its elastic constants didn't settle whether the structure is mechanically stable, and these results are for it with its symmetry kept.", "A slope of under 1 eV in the volume is within the method's error, so even its sign is unsure."]}, "run_times": {"this_property": ["r²SCAN relaxation in a fixed cell, 7 runs (14 atoms, 144 k-points): from 20 s (3 steps) to 78 s (8 steps) on 16 vCPUs, summing to 4.8 min.", "r²SCAN single point with band energies, 2 runs (14 atoms): 6 s (45 k-points, bands at 48 k-points) and 6 s (30 k-points, bands at 61 k-points) on 16 vCPUs (AMD EPYC).", "r²SCAN single point with band energies (14 atoms, 30 k-points, bands at 47 k-points): 13 s on 4 vCPUs (AMD EPYC).", "Together these used 81 vCPU-minutes."]}}